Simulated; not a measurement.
{"material": "amorphous C₉₄Si₆ at 3.417 g/cm³", "family": "covalent amorphous films", "design": {"base": "C", "second": "Si", "second_percent": 6, "third": null, "third_percent": 0, "fourth": null, "fourth_percent": 0, "packing": 104}, "nominal_atomic_percent": {"C": 94.0, "Si": 6.0}, "method": "One cell of this glass, which learned potentials quenched from the melt and DFT then relaxed. One cell's values scatter about the glass's. Springs hindered gas molecules from forming while it was hot, and where there is Si they also hinder any O from bonding to C or H. The density is an input. So fast a quench leaves far more dangling bonds than a real film has, and the composition may really crystallise or unmix. VASP then calculated the cells in r²SCAN+rVV10 at one k-point, without spin. A cell counts as relaxed if no force is over 0.15 eV/Å. A learned potential proposes how the ions follow a strain or a field, and directions in which it slides are pinned. That can leave one cell's modulus a fifth too high. The moduli are Voigt's averages, an upper bound. Neighbours are counted within 0.4 Å of the sum of their covalent radii but not across four-membered rings, and their means are over the atoms other than hydrogen. The mean bond length averages each kind of bond's median, and leaves out bonds to hydrogen. The formation energy is from the elements' crystals and molecules, whose runs had their own cutoff and k-meshes, with no correction. The electrons' responses are plain r²SCAN's. The spectrum is of independent electrons on a finer mesh, with the empty bands raised by HSE06's shift. The index is at 633 nm, from ε∞ in a finite field, with that spectrum's dispersion. A defect's absorption can pull a cell's index below √ε∞.", "check_against_measurements": {"summary": "Against measurements on deposited films, at their measured densities, this method's mean error, and its root-mean-square error in a change, were: Young's modulus 15% high and 31% (9 cases, and 4 with no value); index 31% high and 76% (10 cases, and 7 with no value); dielectric constant κ 4% low and 23% (13 cases, and 1 with no value). Over amorphous materials of all sorts, they were 1% high and 2% for 50 bond lengths, and 1% high and 13% for 53 coordination numbers. The index did no better than predicting no change. No formation energy or thermal conductivity was compared.", "properties": {"Young's modulus": {"bar": "missed, with an error in a change of 31%, against a bar of 22% and 143% for predicting no change", "least_change_taken_as_resolved": "37%"}, "dielectric constant κ": {"bar": "missed, with an error in a change of 23%, against a bar of 15% and 40% for predicting no change", "least_change_taken_as_resolved": "27%"}, "mean bond length": {"bar": "missed, with an error in a change of 2.7% among films, against a bar of 2% and 22% for predicting no change", "least_change_taken_as_resolved": "4%"}, "mean coordination number": {"bar": "missed, with an error in a change of 13% (15% among films), against a bar of 10% and 69% for predicting no change", "least_change_taken_as_resolved": "17%"}}, "failed": {"refractive index": "an error in a change of 76%, against a bar of 3.5% and 18% for predicting no change"}}, "atoms_in_the_cell": {"C": 94, "Si": 6}, "density_g_per_cm3": 3.417, "youngs_modulus_gpa": 799.5, "mean_coordination": 3.94, "mean_bond_length_angstrom": 1.568, "formation_energy_ev_per_atom": 0.617, "pressure_gpa": 22.223, "bulk_modulus_gpa": 406.043, "shear_modulus_gpa": 341.132, "hse06_gap_between_levels_at_gamma_ev": 0.688, "failures": ["It gave no response to a field. Its ε∞ was very uneven or far too large, as a level in the gap can make it, and is left out."], "structure_from_the_learned_potential": {"cubic_cell_side_angstrom": 8.575, "positions_angstrom": {"C": [[5.612, 0.418, 1.879], [0.163, 5.173, 4.786], [3.958, 8.217, 0.253], [5.802, 3.021, 1.113], [3.143, 8.142, 1.492], [1.065, 1.875, 1.67], [4.838, 2.724, 2.249], [7.545, 7.28, 2.067], [3.667, 5.847, 4.465], [6.378, 4.588, 7.764], [3.425, 5.548, 1.347], [1.515, 6.519, 3.091], [2.261, 6.511, 7.938], [6.252, 5.223, 2.602], [6.427, 1.606, 6.201], [3.44, 4.378, 4.144], [0.203, 1.056, 4.639], [8.402, 1.331, 8.014], [5.372, 8.559, 0.516], [2.58, 1.961, 1.663], [8.146, 6.173, 7.057], [6.947, 2.378, 1.758], [5.983, 4.483, 1.388], [3.149, 8.113, 4.282], [1.356, 3.37, 8.456], [0.734, 0.476, 1.985], [7.554, 6.003, 4.508], [3.744, 6.861, 2.168], [6.879, 8.036, 4.378], [7.895, 0.108, 1.626], [2.045, 5.763, 0.722], [8.011, 3.884, 5.332], [5.222, 6.098, 4.631], [4.352, 5.786, 0.233], [6.494, 4.048, 5.074], [2.441, 7.772, 5.515], [0.77, 6.067, 5.976], [2.125, 5.705, 6.556], [1.015, 0.34, 3.503], [1.102, 3.504, 7.048], [1.269, 6.72, 1.58], [4.362, 2.11, 4.834], [1.649, 8.075, 1.137], [4.394, 6.926, 6.63], [3.788, 6.888, 8.009], [7.09, 6.51, 6.024], [4.947, 2.085, 6.213], [6.905, 1.021, 2.184], [6.011, 3.121, 8.101], [5.557, 7.432, 4.111], [4.852, 3.359, 6.969], [2.395, 3.559, 4.924], [3.169, 6.475, 5.807], [0.129, 8.555, 5.85], [7.243, 7.965, 5.835], [2.286, 4.145, 6.398], [6.346, 5.232, 4.094], [7.281, 2.342, 7.261], [8.246, 3.644, 6.825], [8.423, 6.538, 1.055], [0.72, 7.5, 3.86], [3.434, 3.676, 7.261], [1.241, 4.225, 2.42], [0.538, 2.963, 2.686], [7.814, 4.87, 7.78], [7.768, 3.292, 2.27], [4.805, 8.357, 6.217], [5.574, 5.246, 0.22], [1.274, 7.817, 8.148], [4.629, 1.244, 2.603], [8.302, 5.091, 0.71], [4.127, 0.987, 6.858], [3.207, 0.864, 2.384], [2.868, 2.011, 4.793], [0.846, 0.503, 7.148], [0.58, 2.216, 0.356], [7.714, 0.08, 0.074], [3.773, 0.938, 8.23], [2.508, 0.723, 3.674], [6.238, 0.12, 6.651], [6.351, 8.551, 8.153], [4.61, 8.392, 4.647], [3.058, 6.812, 3.461], [3.193, 1.95, 0.364], [7.398, 4.592, 1.778], [2.829, 3.09, 8.284], [5.0, 1.109, 4.053], [0.997, 5.193, 3.424], [8.451, 7.287, 8.287], [5.542, 6.026, 6.091], [1.001, 7.437, 5.324], [1.134, 4.573, 0.873], [5.731, 4.537, 6.396], [7.856, 7.198, 3.627]], "Si": [[5.656, 7.098, 2.298], [6.89, 1.237, 4.22], [3.238, 3.82, 2.31], [2.386, 0.962, 6.268], [5.089, 3.474, 3.966], [0.676, 2.794, 4.536]]}}, "structure_relaxed_by_dft": {"cubic_cell_side_angstrom": 8.575, "positions_angstrom": {"C": [[5.576, 0.362, 1.868], [0.17, 5.179, 4.809], [3.954, 8.195, 0.256], [5.747, 3.0, 1.125], [3.148, 8.133, 1.509], [1.125, 1.874, 1.704], [4.808, 2.707, 2.268], [7.549, 7.277, 2.066], [3.674, 5.843, 4.476], [6.391, 4.593, 7.758], [3.431, 5.562, 1.353], [1.53, 6.522, 3.106], [2.264, 6.538, 7.939], [6.362, 5.126, 2.596], [6.416, 1.607, 6.215], [3.447, 4.369, 4.17], [0.196, 1.073, 4.634], [8.358, 1.395, 8.048], [5.351, 0.005, 0.501], [2.598, 1.946, 1.657], [8.159, 6.199, 7.041], [6.858, 2.276, 1.706], [5.989, 4.447, 1.368], [3.155, 8.112, 4.286], [1.337, 3.428, 8.532], [0.743, 0.475, 1.993], [7.554, 5.999, 4.522], [3.746, 6.846, 2.179], [6.889, 8.058, 4.367], [7.905, 0.102, 1.627], [2.059, 5.79, 0.728], [8.019, 3.886, 5.329], [5.233, 6.096, 4.63], [4.348, 5.779, 0.23], [6.494, 4.034, 5.094], [2.446, 7.772, 5.523], [0.767, 6.091, 5.981], [2.119, 5.729, 6.563], [1.016, 0.341, 3.503], [1.06, 3.658, 7.155], [1.27, 6.735, 1.594], [4.323, 2.097, 4.851], [1.652, 8.083, 1.154], [4.405, 6.921, 6.631], [3.789, 6.884, 8.007], [7.096, 6.521, 6.014], [4.937, 2.084, 6.221], [6.853, 0.985, 2.103], [5.996, 3.125, 8.095], [5.563, 7.426, 4.1], [4.833, 3.367, 6.982], [2.363, 3.545, 4.942], [3.176, 6.472, 5.813], [0.129, 0.02, 5.863], [7.248, 7.98, 5.834], [2.269, 4.18, 6.425], [6.359, 5.203, 4.096], [7.269, 2.342, 7.283], [8.244, 3.6, 6.792], [8.43, 6.564, 1.054], [0.722, 7.503, 3.87], [3.4, 3.65, 7.278], [1.238, 4.225, 2.412], [0.556, 2.931, 2.635], [7.835, 4.918, 7.777], [7.966, 3.113, 1.729], [4.818, 8.344, 6.212], [5.569, 5.24, 0.219], [1.285, 7.856, 8.165], [4.626, 1.231, 2.614], [8.31, 5.136, 0.678], [4.141, 0.972, 6.861], [3.215, 0.856, 2.397], [2.843, 1.981, 4.825], [0.846, 0.587, 7.178], [0.384, 2.393, 0.513], [7.711, 0.099, 0.076], [3.778, 0.909, 8.225], [2.506, 0.73, 3.695], [6.237, 0.115, 6.655], [6.346, 8.559, 8.15], [4.622, 8.385, 4.652], [3.061, 6.806, 3.474], [3.181, 1.916, 0.349], [7.43, 4.501, 1.64], [2.785, 3.037, 8.285], [4.99, 1.11, 4.055], [1.02, 5.176, 3.438], [8.46, 7.319, 8.279], [5.556, 6.03, 6.092], [0.999, 7.46, 5.336], [1.157, 4.628, 0.885], [5.737, 4.539, 6.399], [7.862, 7.199, 3.631]], "Si": [[5.685, 7.061, 2.315], [6.868, 1.281, 4.31], [3.247, 3.85, 2.341], [2.419, 0.907, 6.285], [5.081, 3.44, 3.994], [0.638, 2.803, 4.462]]}}, "run_times": ["melt and quenches on learned NEPs in LAMMPS, and an anneal on PET-MAD-S 1.6, 6 runs (100 atoms): 3,885 to 5,784 s each on 4 vCPUs (AMD EPYC, Intel Xeon).", "r²SCAN+rVV10 relaxation in VASP, 6 runs (100 atoms): 292 to 702 s each on 16 vCPUs (AMD EPYC, Intel Xeon).", "r²SCAN response to a field in VASP, 4 runs (100 atoms): 321 to 1,053 s each on 16 vCPUs (AMD EPYC, Intel Xeon).", "r²SCAN+rVV10 force constants in VASP, 2 runs (100 atoms): 371 to 412 s each on 16 vCPUs (AMD EPYC).", "r²SCAN+rVV10 elastic constants in VASP, 5 runs (100 atoms): 299 to 477 s each on 16 vCPUs (AMD EPYC, Intel Xeon).", "HSE06 levels in VASP, 4 runs (100 atoms): 38 to 66 s each on 16 vCPUs (AMD EPYC, Intel Xeon).", "r²SCAN optical spectrum in VASP, 4 runs (100 atoms): 122 to 205 s each on 16 vCPUs (AMD EPYC, Intel Xeon).", "r²SCAN+rVV10 force constants in VASP, with no result, 2 runs: 285 to 321 s each on 16 vCPUs (AMD EPYC).", "r²SCAN+rVV10 elastic constants in VASP, with no result: 286 s on 16 vCPUs (AMD EPYC)."]}